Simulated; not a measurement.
{"material": "amorphous SiO₂/largely crystalline HfO₂ with an oxide layer of 50% Ba and 50% Te", "family": "dipole layers between amorphous silica and largely crystalline hafnia", "design": {"dopant": "Te", "codopant": "Ba", "share": 50}, "added_cations_1e14_per_cm2": {"Ba": 3.63, "Te": 3.63}, "method": "Learned potentials made this structure. NEP89 quenched the two films, and PET-MAD relaxed them, and then, with every mass set to 25 u, melted the middle of the stack at 5000 K, held it at 3200 K for 4.5 ps, cooled it to 1400 K in 9 ps and then to 100 K, and relaxed it. r²SCAN at 500 eV (PAW, Γ point, dipole correction) then relaxed it for up to 12 steps, towards 0.12 eV/Å. Atoms tagged 0 stayed where the potentials put them, and those tagged 2 moved as one body. The undoped stacks' and crystalline oxides' values were calculated beforehand in the DFT code, with the same PAW files. A threshold shift is the vacuum step of a blank, which is the same stack with a layer of HfO₂, less this stack's.", "check_against_measurements": "This method missed its check: for six elements, differences between mean shifts were 0.32 V off, where 0.25 was allowed and predicting no change gives 0.44. That supports a large change's direction, and not its size. The other quantities are unchecked. No measured shift was compared for Ba. No measured shift was compared for Te.", "limits": "There is no silicon channel, gate metal or fixed charge, and the layer was put at the interface by hand. The potentials have no explicit long-range electrostatics. PET-MAD's energies favour large dipoles more than r²SCAN's do, so it probably exaggerates differences between layers. The slab's free faces can set its gap. The melt's height is fixed by an assumed volume for each oxide, which the added thickness mostly repeats.", "note": "This is one small glass. Its step scatters from glass to glass by 0.6 to 1.2 V, depending on the layer, so only the mean of many is a prediction. A state's shares are as the DFT code divides it among the atoms, and another division would give other shares.", "zero_of_the_shifts": "The blank only adds HfO₂ to HfO₂, which should shift nothing, yet its vacuum step lies 0.26 ± 0.05 V from that of the stack with no layer, for an unknown cause. So the zero of these shifts is unsure by about that much, and those from the blank were mostly more negative than the measured ones.", "threshold_shift_of_all_cells_V": {"mean": -1.042, "standard_error": 0.08, "cells": 127, "mean_from_the_stack_with_no_layer": -0.766}, "r2SCAN": {"vacuum_step_hafnia_less_silica_eV": 0.392, "slab_gap_eV": 3.257, "highest_filled_state_shares": {"O": 0.95, "Si": 0.0, "Hf": 0.05, "Te": 0.0, "Ba": 0.0}, "lowest_empty_state_shares": {"O": 0.48, "Si": 0.01, "Hf": 0.04, "Te": 0.45, "Ba": 0.02}, "threshold_shift_V": -1.399, "largest_force_left_eV_per_angstrom": 0.066, "dopants": {"Ba": {"effective_coordination_number": 5.71, "oxygen_bond_angstrom": 2.681, "share_of_its_oxygens_on_Si": 0.68, "share_of_its_oxygens_on_Hf": 0.26}, "Te": {"effective_coordination_number": 3.35, "oxygen_bond_angstrom": 1.932, "share_of_its_oxygens_on_Si": 0.08, "share_of_its_oxygens_on_Hf": 0.62}}, "Si_O_Si_bridges": 43, "oxygens_on_one_Si": 10, "O_O_bonds": 0}, "structure_from_the_learned_potentials": {"cell_angstrom": [10.5, 10.5, 30.0], "elements": "O Si O Si O O O O O O Si O Si O O O O Si O Si O O O Si O O Si O O O O Si Si Si O O Si O Si O O O O O O O Si Si Si O Si O Si Si O Si O O O O Si O Si Si O O O O O O Si O O Hf O O Hf Hf Hf Hf O Hf O O Hf O Hf Hf Hf Hf O Hf O O O Hf O O Hf Hf O O O O O O O O O O O Hf Hf O O O O O Hf O Hf Hf O Hf Hf O O O Hf O O O O O O O Hf O O O O O O O Te O Te Ba O O O Te O Ba Ba O O O O O O O Ba Te", "tags": "01110011101001001010010001100110000011100011000111010000011110111111101121121222211212222111122112211222212212121121222121121112222112111112121111111111111111111111", "positions_angstrom": [[3.092, 1.121, 7.697], [8.947, 0.549, 11.741], [2.901, 6.181, 10.23], [5.295, 9.587, 10.474], [2.183, 6.984, 5.905], [3.866, 6.94, 7.946], [2.374, 1.95, 9.894], [10.01, 8.435, 9.696], [4.483, 3.191, 10.984], [9.058, 6.115, 8.615], [0.664, 9.33, 10.427], [5.565, 9.463, 7.538], [1.804, 0.98, 8.662], [9.556, 3.675, 10.568], [3.583, 2.873, 5.883], [0.832, 9.074, 6.544], [8.393, 1.355, 10.432], [8.568, 6.41, 7.104], [1.678, 10.05, 9.415], [7.041, 9.083, 8.1], [3.903, 4.361, 8.18], [0.099, 6.058, 10.658], [1.005, 6.893, 8.217], [4.42, 4.039, 6.665], [9.868, 6.897, 6.215], [3.385, 1.14, 12.206], [5.674, 4.319, 10.962], [9.535, 0.22, 5.536], [8.294, 2.97, 8.165], [0.969, 2.011, 14.804], [1.594, 8.338, 11.281], [8.001, 0.454, 6.069], [0.483, 0.132, 6.271], [3.167, 1.306, 6.092], [6.786, 10.088, 5.331], [8.024, 4.979, 6.482], [1.866, 2.375, 16.07], [5.325, 5.524, 9.926], [7.174, 5.965, 13.066], [7.524, 7.674, 7.346], [7.779, 2.079, 5.89], [0.487, 0.898, 7.717], [4.101, 8.502, 10.401], [8.769, 8.344, 16.169], [7.997, 10.326, 7.598], [5.934, 3.531, 6.872], [3.774, 6.914, 6.302], [8.31, 2.894, 9.826], [3.83, 1.685, 10.779], [10.438, 10.49, 11.328], [7.532, 3.424, 6.814], [0.257, 4.649, 12.812], [3.947, 5.738, 9.053], [5.308, 9.598, 5.941], [4.627, 8.132, 5.59], [0.841, 7.464, 6.693], [4.285, 0.281, 5.524], [6.678, 9.102, 9.699], [6.97, 3.555, 10.403], [8.15, 9.802, 12.337], [6.831, 9.144, 13.024], [4.343, 5.45, 5.838], [10.307, 6.865, 9.321], [3.038, 7.522, 11.196], [5.616, 9.687, 12.079], [1.519, 1.328, 17.298], [3.344, 7.253, 12.728], [9.688, 8.426, 19.501], [6.497, 9.637, 14.514], [1.712, 0.873, 5.459], [9.812, 4.981, 11.581], [5.955, 4.974, 12.464], [3.703, 3.078, 22.663], [7.159, 9.956, 16.474], [6.383, 8.031, 16.765], [8.903, 8.324, 24.617], [8.764, 6.695, 20.484], [10.2, 3.073, 24.245], [2.289, 8.326, 23.144], [4.952, 3.074, 24.247], [6.424, 10.074, 22.855], [3.811, 0.778, 17.632], [6.263, 5.251, 17.17], [8.952, 6.573, 22.659], [8.782, 10.048, 20.431], [8.903, 1.326, 24.617], [10.2, 6.573, 24.245], [10.201, 10.073, 24.246], [7.537, 1.324, 23.142], [0.746, 4.957, 17.976], [2.428, 6.372, 18.755], [3.879, 3.253, 20.521], [2.31, 8.24, 21.013], [8.952, 10.072, 22.66], [3.654, 8.326, 24.62], [7.889, 6.32, 16.646], [7.876, 10.3, 18.482], [3.654, 4.83, 24.621], [2.288, 4.827, 23.146], [3.626, 6.531, 20.505], [9.624, 5.324, 16.872], [0.844, 4.824, 24.667], [3.654, 1.327, 24.62], [8.904, 4.825, 24.618], [1.175, 6.576, 22.856], [0.158, 6.22, 19.664], [8.954, 3.074, 22.659], [6.097, 8.323, 24.665], [7.686, 5.034, 20.927], [6.425, 3.073, 22.856], [5.788, 2.938, 20.154], [4.951, 10.073, 24.246], [6.742, 1.449, 19.083], [7.75, 8.326, 21.062], [6.096, 1.323, 24.668], [0.775, 7.533, 17.089], [1.175, 3.074, 22.858], [1.175, 10.076, 22.857], [7.538, 4.824, 23.142], [2.65, 1.472, 21.004], [2.287, 1.325, 23.146], [6.714, 4.61, 19.162], [0.8, 8.828, 14.656], [7.537, 8.324, 23.142], [3.752, 9.855, 20.545], [4.831, 5.164, 19.754], [7.567, 1.065, 20.892], [3.703, 10.075, 22.662], [4.951, 6.573, 24.245], [6.424, 6.573, 22.855], [3.704, 6.577, 22.661], [7.55, 3.047, 18.275], [2.551, 10.261, 18.978], [0.846, 8.324, 24.669], [3.332, 2.522, 18.736], [4.961, 0.452, 19.405], [1.348, 1.602, 19.35], [0.522, 3.392, 19.032], [2.622, 4.777, 21.06], [0.846, 1.323, 24.669], [9.213, 1.622, 12.952], [6.096, 4.823, 24.667], [7.881, 6.352, 18.725], [1.78, 3.994, 16.456], [4.529, 7.569, 17.155], [3.462, 1.926, 15.871], [1.059, 7.913, 19.141], [1.554, 6.273, 14.379], [4.812, 0.598, 10.036], [10.432, 0.535, 20.098], [8.414, 5.596, 12.096], [0.008, 9.169, 16.288], [3.974, 6.758, 15.589], [3.549, 9.743, 13.962], [1.182, 2.371, 12.351], [6.999, 2.414, 14.499], [6.872, 7.54, 12.845], [5.864, 0.87, 17.069], [3.917, 9.362, 16.683], [8.74, 0.527, 15.652], [7.404, 5.718, 14.648], [4.719, 8.191, 20.148], [5.172, 3.987, 15.289], [8.792, 2.234, 14.802]]}, "structure_after_r2SCAN": {"cell_angstrom": [10.5, 10.5, 30.0], "elements": "O Si O Si O O O O O O Si O Si O O O O Si O Si O O O Si O O Si O O O O Si Si Si O O Si O Si O O O O O O O Si Si Si O Si O Si Si O Si O O O O Si O Si Si O O O O O O Si O O Hf O O Hf Hf Hf Hf O Hf O O Hf O Hf Hf Hf Hf O Hf O O O Hf O O Hf Hf O O O O O O O O O O O Hf Hf O O O O O Hf O Hf Hf O Hf Hf O O O Hf O O O O O O O Hf O O O O O O O Te O Te Ba O O O Te O Ba Ba O O O O O O O Ba Te", "tags": "01110011101001001010010001100110000011100011000111010000011110111111101121121222211212222111122112211222212212121121222121121112222112111112121111111111111111111111", "positions_angstrom": [[3.092, 1.121, 7.697], [8.924, 0.441, 11.696], [2.897, 6.146, 10.216], [5.265, 9.578, 10.419], [2.183, 6.984, 5.905], [3.866, 6.94, 7.946], [2.335, 1.965, 9.865], [10.019, 8.402, 9.688], [4.445, 3.185, 10.861], [9.058, 6.115, 8.615], [0.684, 9.299, 10.396], [5.565, 9.463, 7.538], [1.804, 0.98, 8.662], [9.559, 3.602, 10.508], [3.583, 2.873, 5.883], [0.832, 9.074, 6.544], [8.383, 1.28, 10.39], [8.568, 6.41, 7.104], [1.694, 10.033, 9.384], [7.041, 9.083, 8.1], [3.903, 4.361, 8.18], [0.141, 5.985, 10.626], [1.005, 6.893, 8.217], [4.42, 4.039, 6.665], [9.868, 6.897, 6.215], [3.376, 1.166, 12.152], [5.663, 4.265, 10.865], [9.535, 0.22, 5.536], [8.294, 2.97, 8.165], [1.14, 1.429, 14.547], [1.622, 8.318, 11.245], [8.001, 0.454, 6.069], [0.483, 0.132, 6.271], [3.167, 1.306, 6.092], [6.786, 10.088, 5.331], [8.024, 4.979, 6.482], [1.993, 1.837, 15.832], [5.352, 5.518, 9.872], [7.15, 5.852, 12.905], [7.524, 7.674, 7.346], [7.779, 2.079, 5.89], [0.487, 0.898, 7.717], [4.093, 8.475, 10.307], [8.849, 7.906, 15.958], [7.997, 10.326, 7.598], [5.934, 3.531, 6.872], [3.774, 6.914, 6.302], [8.302, 2.82, 9.809], [3.807, 1.679, 10.721], [10.44, 10.446, 11.28], [7.532, 3.424, 6.814], [0.143, 4.573, 12.785], [3.947, 5.738, 9.053], [5.308, 9.598, 5.941], [4.627, 8.132, 5.59], [0.841, 7.464, 6.693], [4.285, 0.281, 5.524], [6.672, 9.101, 9.682], [6.938, 3.461, 10.33], [8.133, 9.654, 12.209], [6.797, 8.999, 12.886], [4.343, 5.45, 5.838], [10.316, 6.834, 9.325], [3.061, 7.505, 11.153], [5.584, 9.659, 12.01], [1.614, 0.78, 17.035], [3.414, 7.233, 12.662], [9.85, 7.855, 19.356], [6.498, 9.394, 14.394], [1.712, 0.873, 5.459], [9.779, 4.925, 11.508], [5.92, 4.846, 12.376], [3.766, 2.482, 22.389], [7.249, 9.467, 16.312], [6.453, 7.545, 16.538], [8.966, 7.728, 24.343], [8.873, 6.119, 20.245], [10.263, 2.477, 23.972], [2.352, 7.73, 22.871], [5.015, 2.478, 23.973], [6.487, 9.478, 22.581], [3.921, 0.258, 17.434], [6.413, 4.716, 16.902], [9.015, 5.977, 22.386], [8.863, 9.469, 20.201], [8.966, 0.73, 24.343], [10.263, 5.977, 23.971], [10.264, 9.477, 23.972], [7.6, 0.728, 22.868], [0.82, 4.388, 17.708], [2.51, 5.79, 18.452], [3.96, 2.678, 20.273], [2.324, 7.633, 20.71], [9.015, 9.477, 22.386], [3.717, 7.731, 24.347], [7.997, 5.854, 16.439], [7.987, 9.753, 18.272], [3.717, 4.234, 24.347], [2.351, 4.231, 22.872], [3.69, 5.935, 20.23], [9.693, 4.784, 16.611], [0.907, 4.228, 24.394], [3.717, 0.731, 24.346], [8.967, 4.229, 24.344], [1.238, 5.98, 22.582], [0.25, 5.653, 19.354], [9.017, 2.478, 22.385], [6.16, 7.727, 24.391], [7.774, 4.463, 20.653], [6.488, 2.477, 22.583], [5.872, 2.409, 19.874], [5.014, 9.477, 23.972], [6.849, 0.923, 18.88], [7.822, 7.736, 20.787], [6.159, 0.728, 24.394], [0.813, 7.025, 16.758], [1.238, 2.478, 22.584], [1.238, 9.48, 22.583], [7.601, 4.228, 22.868], [2.703, 0.905, 20.735], [2.35, 0.729, 22.872], [6.814, 4.068, 18.895], [0.828, 8.52, 14.467], [7.6, 7.728, 22.868], [3.817, 9.286, 20.287], [4.91, 4.61, 19.468], [7.661, 0.504, 20.666], [3.766, 9.479, 22.388], [5.014, 5.977, 23.972], [6.487, 5.977, 22.581], [3.766, 5.981, 22.387], [7.694, 2.494, 18.046], [2.646, 9.726, 18.714], [0.909, 7.728, 24.395], [3.392, 1.979, 18.486], [5.048, -0.083, 19.228], [1.404, 1.036, 19.094], [0.56, 2.812, 18.721], [2.688, 4.188, 20.773], [0.909, 0.727, 24.396], [9.161, 1.489, 12.917], [6.159, 4.227, 24.394], [7.961, 5.846, 18.493], [1.884, 3.451, 16.181], [4.612, 7.089, 16.916], [3.592, 1.4, 15.653], [1.176, 7.348, 18.865], [1.699, 6.048, 14.263], [4.771, 0.581, 9.97], [10.518, -0.051, 19.838], [8.341, 5.548, 11.847], [0.078, 8.724, 16.131], [4.104, 6.183, 15.394], [3.423, 9.704, 13.852], [1.11, 2.327, 12.27], [7.092, 2.111, 14.567], [6.788, 7.405, 12.652], [5.954, 0.36, 16.917], [3.988, 8.845, 16.412], [8.823, 0.088, 15.5], [7.478, 5.512, 14.427], [4.756, 7.619, 19.877], [5.151, 3.611, 15.068], [8.86, 1.866, 14.857]]}, "run_times": ["melt and quench of 2 cells with the learned potential PET-MAD, 64 runs (164 atoms): 2,436 to 5,922 s each on 4 vCPUs (AMD EPYC, Intel Xeon).", "r²SCAN relaxation, 127 runs (164 atoms): 134 to 1,048 s each on 16 vCPUs (AMD EPYC, Intel Xeon).", "HSE06 single point, 4 runs (164 atoms): 400 to 877 s each on 16 vCPUs (AMD EPYC, Intel Xeon)."]}